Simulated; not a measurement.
{"formula": "OsO2", "space_group": "P4_2/mnm", "property": "relaxed structure and ground state", "method": {"name": "r²SCAN+D4", "program": "dft", "in_general": "The crystal is relaxed with density functional theory in a plane-wave PAW code, using r²SCAN+D4, with spin. That is r²SCAN, a meta-GGA functional, with the D4 correction for dispersion forces. DFT starts from a learned potential's guess (PET-MAD or PET-OMat) where that lies near the starting structure, and from the starting structure too where the guess goes far. A few collinear magnetic orders are tried wherever a moment survives, and the relaxation keeps the starting symmetry unless such an order lowers it. All this is at 0 K, for perfectly ordered crystals, without zero-point energy, spin–orbit coupling or a Hubbard U. D4 adds an attraction between pairs of atoms, whose strength goes by their elements, their numbers of neighbours and their estimated charges, and a term for triples. For many elements the pairs' strength can change abruptly with the number of neighbours, which put steps of up to 40 meV per atom in the energies of their measured crystals as we scaled the cells. Such steps turned up with Be, Na, Mg, K, Ca, Cr, Mn, Fe, Co, Ni, Rb, Sr, Tc, Ru, Pd, In, Sn, Cs, Ba, Eu, Re, Os, Tl and Pb, though seldom with some of them. Smaller ones, of up to about 7 meV per atom, also turned up with some of the other elements, most often Mo and W."}, "notes": ["The dispersion term of r²SCAN+D4 can change abruptly with an atom's number of neighbours. As we scaled measured crystals' cells, this put steps of up to 13 meV per atom in the energies of some with Os. We didn't check this crystal or its elements' references for such a step. One could make its cell and energy wrong."], "values": {"volume_Å3_per_atom": 10.57, "density_g_per_cm3": 11.64, "formation_energy_eV_per_atom": -1.074, "band_gap_eV": 0.0, "magnetic_order": "none"}, "structure": {"cell": {"a": 4.458, "c": 3.191}, "sites": [["Os", "2a", 0, 0, 0], ["O", "4f", 0.3082, 0.3082, 0]], "relaxed_in": "r²SCAN+D4", "starting_structure": "a measured one from the Crystallography Open Database", "before_relaxation": {"space_group": "P4_2/mnm", "cell": {"a": 4.5, "c": 3.184}, "sites": [["Os", "2a", 0, 0, 0], ["O", "4f", 0.3081, 0.3081, 0]]}}, "measured": ["Measured at an unlisted temperature: a = 4.500 Å and c = 3.184 Å (Baur and Khan, Acta Crystallographica B, 1971; COD 9007542). The relaxed volume is 1.6% smaller. In the measured cell, the relaxed fractional coordinates put every atom within 0.01 Å of its measured place."], "notes_on_the_results": {"notes": ["Relaxed OsO₂: space group P4_2/mnm, 6 atoms in the primitive cell, 10.57 Å³ per atom, 11.64 g/cm³", "Neighbours: Os has 6 O (2 at 1.94 and 4 at 2.00 Å) [OsO₆ octahedron, angles 74 to 106°]. O has 3 Os (1 at 1.94 and 2 at 2.00 Å). The shortest Os–Os distance is 3.19 Å.", "Formation energy: −1.074 eV per atom, from hcp Os (space group P6_3/mmc) and O₂ molecules.", "Magnetism: no moments.", "This is the lowest state found from eight collinear starts. On the structure relaxed from parallel spins, rougher runs with fewer k-points give the states these energies in meV per Os, by the share of Os–Os pairs that are opposed: no moments, 0; all at 3.53 Å (0.4 μB on Os), +0.8.", "Band gap (r²SCAN+D4): none, so it is a metal. The density of states at the Fermi level, averaged over about 0.1 eV, is 0.35 per eV per atom."]}, "run_times": {"this_calculation": ["r²SCAN+D4 single point, 13 runs: from 3 s (6 atoms, 300 k-points, light settings) to 11 s (12 atoms, 160 k-points, spin-polarised, light settings) on 4 vCPUs (AMD EPYC), summing to 74 s.", "r²SCAN+D4 single point (12 atoms, 192 k-points, spin-polarised, light settings): 7 s on 16 vCPUs (Intel Xeon).", "r²SCAN+D4 relaxation (6 atoms, 588 k-points, 5 steps): 6 s on 4 vCPUs (AMD EPYC).", "r²SCAN+D4 relaxation, 2 runs (6 atoms, 588 k-points, spin-polarised, 2 steps): 7 to 8 s each on 16 vCPUs (Intel Xeon).", "r²SCAN+D4 single point with band energies (6 atoms, 686 k-points, bands at 312 k-points): 7 s on 4 vCPUs (AMD EPYC).", "Together these used 12 vCPU-minutes."]}}